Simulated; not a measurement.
{"formula": "AuScO2", "space_group": "R-3m", "property": "surface energy and band edges", "of": {"face": "(0 1 -1 2)", "termination": "O, with AuSc at 0.60 Å beneath it as cut"}, "method": {"name": "r²SCAN on a slab, with HSE06 for the band edges that are marked so", "program": "dft", "known_error": "In our tests on ten faces, ionisation energies were on average 0.4 eV off in HSE06 and 0.8 in r²SCAN, and up to 1.1 and 1.7 too low (MgO), and seven faces' affinities 0.3 and 0.4 eV off on average, and up to 0.9 and 1.2; the surface energy is untested."}, "notes": ["The cut breaks 9.7 Sc–O (2.12 Å) bonds per nm², for the two new faces together.", "The slab is bare and stoichiometric. A learned potential (PET-OMat) chose its cut and starting positions, from which r²SCAN relaxed it, with its middle held. A reconstruction may have been missed.", "The remaining notes are on the crystal's structure and ground state.", "In our tests on compounds of Rh, Ir, Pd, Pt or Au with oxygen or a halogen, the gap in r²SCAN was typically 30 to 50% narrower than HSE06's, which may itself be too wide.", "With spin–orbit coupling a gap in r²SCAN is usually too narrow, so it needn't be nearer the real one than the gap without."], "values": {"surface_energy_J_per_m2": 0.82, "ionisation_energy_eV": 5.06, "electron_affinity_eV": 2.85, "ionisation_energy_hse06_eV": 5.42, "electron_affinity_hse06_eV": 2.47, "gap_at_face_eV": 2.22, "tensile_surface_stress_averaged_over_directions_N_per_m": 0.5, "outer_atoms_move_out_from_slab_middle_A": {"O": -0.11}}, "structure": {"cell": {"a": 3.236, "c": 18.255}, "sites": [["Au", "3a", 0, 0, 0], ["Sc", "3b", 0, 0, 0.5], ["O", "6c", 0, 0, 0.112]], "relaxed_in": "r²SCAN", "starting_structure": "a calculated one from the Open Quantum Materials Database", "slab": {"atoms": 32, "thickness_A": 21.4, "surface_cell": {"a": 3.24, "b": 6.37, "gamma": 90.0}}}, "ground_state": {"method": "r²SCAN", "program": "dft", "energy_above_hull_meV_per_atom": 18, "magnetic_order": "none"}, "notes_on_the_results": {"notes": ["The values leave out spin–orbit coupling, which takes the crystal's gap from 2.22 to 2.05 eV, and can move both band edges."]}, "run_times": {"this_property": ["The learned potential PET-OMat, first guess at the structure, which DFT may not use (4 atoms): 8 s on 4 vCPUs (Intel Xeon).", "The learned potential PET-OMat, screening and relaxations of candidate slabs, 3 runs (at most 128 atoms): from 39 s (1 face) to 5.9 min (12 faces) on 16 vCPUs (AMD EPYC), summing to 9.0 min.", "r²SCAN relaxation in a fixed cell, 6 runs (cell with vacuum): from 7 s (28 atoms, 9 k-points, 4 steps) to 61 s (80 atoms, 9 k-points, 4 steps) on 16 vCPUs, summing to 2.7 min.", "r²SCAN single point, 9 runs: from 4 s (4 atoms, 252 k-points) to 59 s (24 atoms, 28 k-points, cell with vacuum) on 4 vCPUs, summing to 3.1 min.", "r²SCAN single point, 7 runs (cell with vacuum): from 13 s (56 atoms, 4 k-points) to 3.8 min (40 atoms, 119 k-points) on 16 vCPUs, summing to 7.0 min.", "r²SCAN single point with band energies, 3 runs (cell with vacuum): from 27 s (32 atoms, 28 k-points, bands at 28 k-points) to 2.2 min (80 atoms, 12 k-points, bands at 20 k-points) on 16 vCPUs (Intel Xeon), summing to 3.3 min.", "r²SCAN single point with band energies (4 atoms, 196 k-points, bands at 1 k-point): 7 s on 4 vCPUs (Intel Xeon).", "HSE06 single point with band energies (4 atoms, 196 k-points, bands at 5 k-points): 10 s on 16 vCPUs (AMD EPYC).", "HSE06 single point, 3 runs (cell with vacuum): from 17 s (24 atoms, 8 k-points) to 52 s (56 atoms, 4 k-points) on 16 vCPUs (AMD EPYC), summing to 87 s.", "Together these used 6.5 vCPU-hours.", "These runs were for 4 cuts of its faces together."]}}